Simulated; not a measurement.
{"material": "amorphous SiO₂/largely crystalline HfO₂ with an oxide layer of 50% Ga and 50% Sc, at 3.6×10¹⁴ cations/cm²", "family": "thinner and thicker dipole layers between amorphous silica and largely crystalline hafnia", "design": {"dopant": "Sc", "codopant": "Ga", "share": 50, "cations": 4}, "added_cations_1e14_per_cm2": {"Ga": 1.81, "Sc": 1.81}, "method": "Learned potentials made this structure. NEP89 quenched the two films, and PET-MAD relaxed them, and then, with every mass set to 25 u, melted the middle of the stack at 5000 K, held it at 3200 K for 4.5 ps, cooled it to 1400 K in 9 ps and then to 100 K, and relaxed it. r²SCAN at 500 eV (PAW, Γ point, dipole correction) then relaxed it for up to 12 steps, towards 0.12 eV/Å. Atoms tagged 0 stayed where the potentials put them, and those tagged 2 moved as one body. The undoped stacks' and crystalline oxides' values were calculated beforehand in the DFT code, with the same PAW files. A threshold shift is the vacuum step of a blank, which is the same stack with a layer of HfO₂, less this stack's. The blank's layer has as many cations as this one. What HSE06 adds to the blank is taken from a blank with eight. No cell was tested for whether bonds still join the silica to the hafnia.", "check_against_measurements": "At this dose the method failed its check. With La, Al and Y, mean shifts from the blank were 0.165 V off, where predicting no shift gives 0.166, though the three came out in the measured order. From the stack with no layer, which wasn't the check's zero, they were 0.05 V off. The measured values were interpolated or scaled from other doses, and the other elements and quantities are unchecked at this one. No measured shift was compared for Ga. Measured with Sc alone, in other stacks: −0.05 V for a whole film of its oxide, with fixed charge taken out (Adachi et al., ECS Transactions 11(4), 157, 2007).", "limits": "There is no silicon channel, gate metal or fixed charge, and the layer was put at the interface by hand. The potentials have no explicit long-range electrostatics. PET-MAD's energies favour large dipoles more than r²SCAN's do, so it probably exaggerates differences between layers. The slab's free faces can set its gap. The melt's height is fixed by an assumed volume for each oxide, which the added thickness mostly repeats.", "note": "This is one small glass. Its step scatters from glass to glass by 0.6 to 1.2 V, depending on the layer, so only the mean of many is a prediction. A state's shares are as the DFT code divides it among the atoms, and another division would give other shares.", "zero_of_the_shifts": "The blank only adds HfO₂ to HfO₂, which should shift nothing, yet its vacuum step lies 0.21 ± 0.05 V from that of the stack with no layer, for an unknown cause. So the zero of these shifts is unsure by about that much, and those from the blank were mostly more negative than the measured ones. This layer's mean shift is negative from the blank and positive from the stack with no layer, so the calculation doesn't show which way it moves a threshold.", "threshold_shift_of_all_cells_V": {"mean": -0.055, "standard_error": 0.077, "cells": 127, "mean_from_the_stack_with_no_layer": 0.153}, "r2SCAN": {"vacuum_step_hafnia_less_silica_eV": -0.179, "slab_gap_eV": 4.042, "highest_filled_state_shares": {"Si": 0.01, "O": 0.94, "Hf": 0.01, "Sc": 0.0, "Ga": 0.04}, "lowest_empty_state_shares": {"Si": 0.0, "O": 0.39, "Hf": 0.59, "Sc": 0.01, "Ga": 0.0}, "threshold_shift_V": -0.32, "largest_force_left_eV_per_angstrom": 0.077, "dopants": {"Ga": {"effective_coordination_number": 4.18, "oxygen_bond_angstrom": 1.88, "share_of_its_oxygens_on_Si": 0.5, "share_of_its_oxygens_on_Hf": 0.62}, "Sc": {"effective_coordination_number": 5.06, "oxygen_bond_angstrom": 2.089, "share_of_its_oxygens_on_Si": 0.36, "share_of_its_oxygens_on_Hf": 0.91}}, "Si_O_Si_bridges": 41, "oxygens_on_one_Si": 14, "O_O_bonds": 0}, "structure_from_the_learned_potentials": {"cell_angstrom": [10.5, 10.5, 29.0], "elements": "Si O O Si Si Si Si O O Si Si O Si O O O O O O Si O O Si O O O O Si O Si O Si O O O O O O Si O O O Si O Si O Si Si O Si O Si Si O O Si O O O O O O O Si O Si O O O O O O O O O O Hf O O O O O O Hf Hf O Hf Hf Hf Hf O Hf O O Hf Hf Hf O O O O O O Hf Hf O O O O O O O Hf O O Hf O O O O O Hf O Hf O O O O O O O Hf O Hf O Hf Hf O O O Hf O Hf Hf Sc Ga O O O O Sc O O Ga", "tags": "1110011111001010100011011001101010001010101110000111001010011011011101011112112112111111121112112111212211211121221112212111221212211211211122111111111111", "positions_angstrom": [[2.19, 0.252, 13.708], [5.153, 4.85, 10.684], [2.737, 0.277, 12.165], [3.596, 3.694, 6.848], [5.059, 10.08, 8.668], [8.99, 4.615, 11.935], [1.757, 7.053, 12.229], [7.627, 0.826, 11.068], [9.418, 10.358, 12.545], [4.659, 9.254, 14.278], [6.963, 6.134, 8.436], [6.933, 4.547, 8.726], [8.718, 10.134, 11.083], [4.485, 0.013, 5.458], [8.186, 3.365, 11.255], [4.47, 0.942, 7.972], [1.726, 1.683, 14.243], [0.477, 1.61, 8.115], [4.698, 9.013, 7.52], [1.615, 8.083, 7.307], [2.725, 8.246, 11.727], [10.404, 5.936, 9.508], [4.222, 6.594, 6.801], [9.869, 2.498, 13.61], [0.035, 4.308, 11.538], [10.227, 4.294, 7.458], [6.672, 10.283, 8.835], [3.682, 9.559, 11.582], [8.03, 4.051, 15.535], [5.058, 1.201, 6.455], [1.212, 4.126, 14.919], [3.952, 9.093, 6.057], [9.824, 10.325, 9.913], [4.401, 7.62, 5.521], [2.312, 8.982, 6.098], [0.42, 6.954, 7.235], [4.459, 7.69, 14.662], [8.428, 6.353, 7.733], [5.436, 3.94, 9.367], [5.656, 6.439, 7.544], [1.182, 9.526, 14.027], [4.059, 3.789, 8.396], [6.616, 4.147, 14.777], [6.539, 4.252, 13.126], [7.461, 2.261, 10.34], [4.502, 2.638, 6.004], [7.608, 0.792, 7.936], [0.862, 3.185, 7.932], [8.03, 2.126, 8.807], [7.37, 7.174, 11.149], [3.421, 10.227, 14.683], [0.883, 4.961, 10.346], [9.959, 5.845, 7.974], [2.048, 3.235, 6.832], [8.071, 8.642, 11.297], [10.395, 0.1, 8.369], [6.783, 7.178, 9.646], [1.39, 3.783, 9.359], [3.802, 5.15, 6.2], [4.309, 9.775, 10.099], [7.009, 1.288, 14.026], [8.996, 0.065, 7.507], [6.153, 6.741, 12.158], [5.504, 5.22, 12.237], [0.916, 9.347, 8.108], [0.502, 2.645, 14.736], [5.876, 2.525, 10.046], [4.89, 9.416, 12.674], [6.688, 1.162, 6.62], [1.954, 5.936, 11.062], [2.917, 7.122, 7.716], [8.409, 5.951, 11.221], [5.21, 7.086, 17.474], [3.936, 0.022, 19.613], [1.057, 6.506, 18.536], [6.823, 0.342, 23.542], [0.166, 5.808, 14.452], [9.399, 2.406, 18.509], [8.753, 6.119, 21.902], [3.496, 4.159, 16.26], [1.308, 3.742, 18.891], [10.017, 4.078, 21.161], [1.379, 0.439, 16.666], [9.821, 0.562, 17.149], [3.766, 5.774, 14.884], [7.846, 7.255, 17.045], [4.983, 3.249, 17.458], [6.726, 6.413, 18.563], [0.219, 2.432, 20.09], [5.351, 5.919, 22.411], [9.39, 7.726, 19.694], [5.638, 2.378, 20.599], [8.872, 5.494, 18.755], [3.664, 9.51, 22.37], [7.054, 10.461, 18.803], [10.437, 6.015, 20.512], [7.69, 7.697, 21.196], [2.404, 6.575, 16.336], [10.414, 7.583, 15.447], [10.246, 5.287, 16.584], [6.736, 4.92, 23.386], [5.847, 5.555, 15.22], [0.456, 7.62, 21.666], [5.583, 9.961, 22.351], [3.37, 7.232, 18.226], [6.849, 8.458, 19.415], [7.497, 2.785, 21.452], [6.366, 6.156, 20.573], [2.062, 6.4, 13.716], [3.627, 7.719, 20.071], [2.075, 2.582, 21.286], [3.008, 9.059, 17.406], [2.828, 0.654, 21.114], [6.149, 7.989, 22.522], [8.986, 10.381, 19.047], [9.812, 7.17, 17.591], [6.378, 1.959, 18.775], [6.469, 0.374, 20.734], [4.709, 4.206, 21.388], [5.863, 9.61, 15.294], [3.597, 6.65, 22.914], [2.946, 4.157, 20.337], [4.144, 5.141, 13.062], [3.012, 0.494, 17.927], [8.632, 9.376, 21.813], [9.976, 0.91, 21.257], [7.598, 0.542, 16.933], [8.988, 2.506, 23.491], [6.624, 4.454, 17.892], [1.924, 5.745, 20.879], [4.544, 1.396, 21.938], [1.766, 4.804, 17.245], [1.427, 0.885, 19.321], [8.265, 1.035, 22.372], [10.488, 9.059, 17.489], [10.242, 9.456, 20.59], [8.39, 4.162, 22.587], [3.472, 5.179, 18.557], [4.009, 2.713, 19.22], [4.607, 1.261, 16.907], [2.547, 7.778, 21.669], [1.542, 9.709, 21.418], [8.758, 3.957, 17.377], [9.638, 8.771, 13.859], [6.559, 7.556, 15.494], [6.257, 0.978, 15.658], [7.947, 7.899, 14.197], [9.457, 10.395, 15.186], [9.158, 5.095, 13.476], [10.256, 2.444, 16.197], [1.487, 9.013, 16.052], [0.177, 7.382, 12.634], [5.782, 2.951, 15.543], [8.742, 1.119, 13.865]]}, "structure_after_r2SCAN": {"cell_angstrom": [10.5, 10.5, 29.0], "elements": "Si O O Si Si Si Si O O Si Si O Si O O O O O O Si O O Si O O O O Si O Si O Si O O O O O O Si O O O Si O Si O Si Si O Si O Si Si O O Si O O O O O O O Si O Si O O O O O O O O O O Hf O O O O O O Hf Hf O Hf Hf Hf Hf O Hf O O Hf Hf Hf O O O O O O Hf Hf O O O O O O O Hf O O Hf O O O O O Hf O Hf O O O O O O O Hf O Hf O Hf Hf O O O Hf O Hf Hf Sc Ga O O O O Sc O O Ga", "tags": "1110011111001010100011011001101010001010101110000111001010011011011101011112112112111111121112112111212211211121221112212111221212211211211122111111111111", "positions_angstrom": [[2.312, 0.336, 13.664], [5.182, 4.883, 10.662], [2.832, 0.328, 12.116], [3.596, 3.694, 6.848], [5.059, 10.08, 8.668], [9.031, 4.615, 11.932], [1.833, 7.081, 12.194], [7.628, 0.81, 11.045], [9.471, 10.402, 12.508], [4.778, 9.313, 14.224], [6.963, 6.134, 8.436], [6.933, 4.547, 8.726], [8.742, 10.146, 11.074], [4.485, 0.013, 5.458], [8.255, 3.341, 11.247], [4.47, 0.942, 7.972], [1.895, 1.789, 14.178], [0.477, 1.61, 8.115], [4.698, 9.013, 7.52], [1.615, 8.083, 7.307], [2.799, 8.272, 11.704], [10.423, 5.947, 9.501], [4.222, 6.594, 6.801], [10.017, 2.532, 13.549], [0.079, 4.335, 11.531], [10.227, 4.294, 7.458], [6.672, 10.283, 8.835], [3.746, 9.584, 11.566], [8.128, 4.072, 15.483], [5.058, 1.201, 6.455], [1.318, 4.216, 14.842], [3.952, 9.093, 6.057], [9.853, 10.339, 9.91], [4.401, 7.62, 5.521], [2.312, 8.982, 6.098], [0.42, 6.954, 7.235], [4.575, 7.752, 14.607], [8.428, 6.353, 7.733], [5.443, 3.944, 9.367], [5.656, 6.439, 7.544], [1.287, 9.624, 13.977], [4.059, 3.789, 8.396], [6.722, 4.202, 14.717], [6.629, 4.289, 13.066], [7.477, 2.261, 10.346], [4.502, 2.638, 6.004], [7.608, 0.792, 7.936], [0.862, 3.185, 7.932], [8.03, 2.126, 8.807], [7.418, 7.18, 11.137], [3.546, 10.292, 14.629], [0.915, 4.981, 10.336], [9.959, 5.845, 7.974], [2.048, 3.235, 6.832], [8.135, 8.641, 11.275], [10.395, 0.1, 8.369], [6.811, 7.187, 9.64], [1.39, 3.783, 9.359], [3.802, 5.15, 6.2], [4.32, 9.772, 10.073], [7.128, 1.38, 13.962], [8.996, 0.065, 7.507], [6.2, 6.768, 12.146], [5.561, 5.246, 12.208], [0.916, 9.347, 8.108], [0.648, 2.719, 14.675], [5.891, 2.542, 10.066], [4.984, 9.453, 12.618], [6.688, 1.162, 6.62], [2.003, 5.96, 11.024], [2.917, 7.122, 7.716], [8.425, 5.931, 11.194], [5.329, 7.176, 17.397], [4.082, 0.163, 19.543], [1.169, 6.623, 18.452], [6.958, 0.493, 23.464], [0.242, 5.877, 14.415], [9.534, 2.545, 18.454], [8.888, 6.27, 21.824], [3.595, 4.243, 16.227], [1.44, 3.875, 18.835], [10.152, 4.229, 21.082], [1.516, 0.53, 16.584], [9.946, 0.663, 17.088], [3.863, 5.835, 14.846], [7.97, 7.352, 16.961], [5.128, 3.336, 17.397], [6.854, 6.538, 18.49], [0.356, 2.58, 20.034], [5.485, 6.07, 22.333], [9.515, 7.867, 19.621], [5.771, 2.534, 20.533], [8.981, 5.623, 18.692], [3.798, 9.661, 22.292], [7.17, 10.599, 18.73], [10.57, 6.161, 20.447], [7.824, 7.848, 21.118], [2.524, 6.68, 16.274], [10.545, 7.682, 15.408], [10.335, 5.384, 16.517], [6.87, 5.071, 23.307], [5.958, 5.615, 15.148], [0.59, 7.77, 21.588], [5.718, 10.112, 22.273], [3.499, 7.346, 18.152], [6.979, 8.594, 19.326], [7.632, 2.936, 21.374], [6.506, 6.295, 20.494], [2.153, 6.458, 13.682], [3.759, 7.864, 19.987], [2.21, 2.733, 21.208], [3.142, 9.168, 17.342], [2.962, 0.804, 21.036], [6.283, 8.14, 22.444], [9.097, 10.522, 18.979], [9.93, 7.298, 17.528], [6.514, 2.119, 18.704], [6.603, 0.525, 20.656], [4.844, 4.356, 21.31], [6.003, 9.678, 15.21], [3.731, 6.801, 22.836], [3.083, 4.307, 20.268], [4.213, 5.145, 13.045], [3.134, 0.596, 17.859], [8.766, 9.527, 21.735], [10.11, 1.061, 21.179], [7.722, 0.674, 16.86], [9.122, 2.657, 23.413], [6.732, 4.587, 17.801], [2.058, 5.896, 20.801], [4.678, 1.547, 21.86], [1.869, 4.916, 17.197], [1.561, 1.027, 19.247], [8.4, 1.185, 22.294], [10.623, 9.181, 17.45], [10.377, 9.602, 20.515], [8.524, 4.312, 22.509], [3.582, 5.315, 18.493], [4.132, 2.852, 19.149], [4.763, 1.321, 16.863], [2.681, 7.928, 21.591], [1.676, 9.86, 21.34], [8.85, 4.066, 17.335], [9.746, 8.839, 13.827], [6.672, 7.61, 15.419], [6.362, 1.061, 15.584], [8.084, 7.908, 14.138], [9.561, 10.456, 15.146], [9.232, 5.131, 13.46], [10.411, 2.515, 16.134], [1.621, 9.097, 15.991], [0.261, 7.426, 12.595], [5.861, 3.024, 15.473], [8.861, 1.191, 13.836]]}, "run_times": ["melt and quench of 2 cells with the learned potential PET-MAD, 64 runs (154 atoms): 1,962 to 5,348 s each on 4 vCPUs (AMD EPYC, Intel Xeon).", "r²SCAN relaxation, 128 runs (154 atoms): 89 to 797 s each on 16 vCPUs (AMD EPYC, Intel Xeon).", "HSE06 single point, 4 runs (154 atoms): 390 to 873 s each on 16 vCPUs (AMD EPYC, Intel Xeon)."]}